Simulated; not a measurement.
{"formula": "Y2Zn3Ga5", "space_group": "Ibam", "property": "electric field gradients and quadrupole couplings", "method": {"name": "r²SCAN", "program": "dft", "known_error": "In our tests on 74 crystals, 83 quadrupole couplings of various elements lay typically 10% from the measured ones, and within 25% four times in five, though small ones can be far off."}, "notes": ["The gradients are for atoms at rest. Vzz is the tensor's principal value of largest size. A coupling is the size of eQVzz/h, for the isotope's tabulated quadrupole moment Q (Stone, IAEA, INDC(NDS)-0833, 2021). A site's number counts its element's sites in the structure's order."], "caution": "Some of these results are doubtful; see the notes after them.", "structure": {"cell": {"a": 10.672, "b": 11.658, "c": 5.822}, "sites": [["Y", "8j", 0.2482, 0.3748, 0], ["Zn", "4a", 0, 0, 0.25], ["Zn", "8j", 0.1352, 0.6266, 0], ["Ga", "4b", 0.5, 0, 0.25], ["Ga", "8g", 0, 0.2467, 0.25], ["Ga", "8j", 0.1421, 0.1206, 0]], "relaxed_in": "r²SCAN", "starting_structure": "a calculated one from the Alexandria database"}, "values": {"sites": {"Y": {"Vzz_1e21_V_per_m2": 3.63, "asymmetry": 0.03}, "Zn1": {"Vzz_1e21_V_per_m2": -3.03, "asymmetry": 0.21, "isotope": "67Zn", "quadrupole_coupling_size_MHz": 8.95, "highest_NQR_line_MHz": 2.66}, "Zn2": {"Vzz_1e21_V_per_m2": -1.26, "asymmetry": 0.14, "isotope": "67Zn", "quadrupole_coupling_size_MHz": 3.71, "highest_NQR_line_MHz": 1.11}, "Ga1": {"Vzz_1e21_V_per_m2": -6.49, "asymmetry": 0.11, "Vzz_axis": "along a", "isotope": "69Ga", "quadrupole_coupling_size_MHz": 26.9, "highest_NQR_line_MHz": 13.5}, "Ga2": {"Vzz_1e21_V_per_m2": -5.23, "asymmetry": 0.2, "Vzz_axis": "at 52° to its shortest bond (to Zn)", "isotope": "69Ga", "quadrupole_coupling_size_MHz": 21.6, "highest_NQR_line_MHz": 10.9}, "Ga3": {"Vzz_1e21_V_per_m2": -2.61, "asymmetry": 0.1, "Vzz_axis": "at 21° to its shortest bond (to Zn)", "isotope": "69Ga", "quadrupole_coupling_size_MHz": 10.8, "highest_NQR_line_MHz": 5.4}}}, "ground_state": {"method": "r²SCAN", "program": "dft", "energy_above_hull_meV_per_atom": 23, "magnetic_order": "none"}, "notes_on_the_results": {"notes": ["By Löwdin's projections, Ga1's p orbital along the axis of Vzz holds 1.09 electrons, and the two across it 0.82 each on average; Ga2's p orbital along the axis of Vzz holds 0.96 electrons, and the two across it 0.77 each on average; Ga3's p orbital along the axis of Vzz holds 1.06 electrons, and the two across it 0.91 each on average. These counts move charge from anions to cations, so they compare only between sites with like neighbours, and to about 0.03 electron. In our tests such counts followed large changes of a gradient, but not always those of about 10%.", "At Y, Zn1 and Zn2, a coarser mesh of k-points may change the gradient by up to a quarter, or by 0.04 × 10²¹ V/m² where it is small."]}, "run_times": {"this_property": ["r²SCAN single point with electric field gradients, 2 runs (20 atoms): 24 s (288 k-points) and 42 s (540 k-points) on 16 vCPUs (Intel Xeon).", "r²SCAN single point (20 atoms, 288 k-points): 41 s on 16 vCPUs (Intel Xeon).", "Together these used 29 vCPU-minutes."]}}